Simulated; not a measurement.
{"formula": "Rh3Sb2Te2", "space_group": "P2_1/c", "property": "plasma frequency and Fermi velocity", "method": {"name": "r²SCAN", "program": "The DFT code and BoltzTraP2 26.3.1", "known_error": "In our tests on 28 metals, its plasma frequencies missed the measured ones by 13% in the median and were mostly too high, most of all in the magnets Fe and FeSn, at 1.7 and 2.6 times the measured."}, "notes": ["BoltzTraP2 interpolated the bands from 536 irreducible k-points. The sums over the Fermi surface are at 300 K, without spin–orbit coupling. The plasma frequency is Drude's, unscreened. All electrons are taken to have one mean free path λ, which isn't calculated. Correlations that make electrons heavier are left out."], "values": {"plasma_frequency_eV": 2.34, "rms_fermi_velocity_1e5_m_per_s": 3.33, "resistivity_times_mean_free_path_1e-16_ohm_m2": 32.4, "lowest_plasma_frequency_eV": 1.78, "highest_plasma_frequency_eV": 2.79, "resistivity_times_mean_free_path_along_best_axis_1e-16_ohm_m2": 23.0, "resistivity_times_mean_free_path_along_worst_axis_1e-16_ohm_m2": 52.4}, "structure": {"cell": {"a": 6.902, "b": 6.763, "c": 6.87, "beta": 108.72}, "sites": [["Rh", "2a", 0, 0, 0], ["Rh", "4e", 0.2701, 0.0248, 0.7417], ["Sb", "4e", 0.3798, 0.1508, 0.1214], ["Te", "4e", 0.1303, 0.6632, 0.8746]], "relaxed_in": "r²SCAN", "starting_structure": "a calculated one from the Alexandria database"}, "ground_state": {"method": "r²SCAN", "program": "dft", "energy_above_hull_meV_per_atom": 79, "magnetic_order": "none"}, "notes_on_the_results": {"notes": ["The plasma frequency is 2.79 eV along b, 2.32 at 8° from c and 1.78 at 8° from the normal to the bc plane, with a root mean square of 2.34. On their own k-mesh, these sums have 0.41 states per eV and atom at the Fermi level.", "The resistivity times λ is 23.0 × 10⁻¹⁶ Ω m² along b, 33.4 at 6° from c and 52.4 at 6° from the normal to the bc plane, with a harmonic mean of 32.4."]}, "run_times": {"this_property": ["r²SCAN single point with band energies, 5 runs (14 atoms, 150 k-points): from 16 s (bands at 75 k-points) to 75 s (bands at 536 k-points) on 16 vCPUs (Intel Xeon), summing to 3.7 min.", "BoltzTraP2, band interpolation and Boltzmann transport, 3 runs (14 atoms, 6 bands): from 3 s (75 irreducible k-points) to 5 s (536 irreducible k-points) on 4 vCPUs (AMD EPYC), summing to 11 s.", "Together these used 60 vCPU-minutes."]}}